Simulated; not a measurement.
{"formula": "Sr3MgTa2O9", "space_group": "P-3m1", "property": "effective masses", "method": {"name": "r²SCAN without spin–orbit coupling or phonons, as the bare bands' conductivity masses, averaged over each edge's carriers at 300 K", "program": "The DFT code and BoltzTraP2 26.3.1", "known_error": "In our tests against HSE06 with spin–orbit coupling, r²SCAN's mean masses were 8% off for the electrons of 12 semiconductors and 13% off for the holes of nine, which were mostly too light."}, "notes": ["A carrier's mass is the harmonic mean over directions.", "The distance to the next band is the least at one k-point, among the states within 0.1 eV of the edge.", "Spin–orbit coupling on its heavy atoms can change the masses markedly.", "The remaining notes are on the crystal's structure and ground state.", "In a wide-gap oxide of Ti, V, Nb, Ta, Mo or W, the gap in r²SCAN is typically 0 to 15% below the measured edge of absorption, by our tests."], "structure": {"cell": {"a": 5.656, "c": 6.954}, "sites": [["Sr", "1a", 0, 0, 0], ["Sr", "2d", "1/3", "2/3", 0.3373], ["Mg", "1b", 0, 0, 0.5], ["Ta", "2d", "1/3", "2/3", 0.8208], ["O", "3e", 0.5, 0, 0], ["O", "6i", 0.1692, 0.8308, 0.6721]], "relaxed_in": "r²SCAN", "starting_structure": "a calculated one from the Materials Project"}, "values": {"electron_mass_mₑ": 0.8, "electron_masses_by_direction_mₑ": {"in the ab plane": 0.71, "along c": 1.0}, "electron_density_of_states_mass_mₑ": 0.75, "effective_density_of_conduction_states_at_300_K_per_cm3": 1.6e+19, "conduction_bottom_at": "Γ", "distance_to_the_next_conduction_band_eV": 0.12, "hole_mass_mₑ": 1.9, "hole_masses_by_direction_mₑ": {"in the ab plane": 1.9, "along c": 1.9}, "hole_density_of_states_mass_mₑ": 5.1, "effective_density_of_valence_states_at_300_K_per_cm3": 2.9e+20, "valence_top_at": "A", "distance_to_the_next_valence_band_eV": 0.0}, "ground_state": {"method": "r²SCAN", "program": "dft", "energy_above_hull_meV_per_atom": 0, "magnetic_order": "none"}, "run_times": {"this_property": ["r²SCAN single point with band energies (15 atoms, 4×4×4 k-mesh, bands at 38 k-points): 7 s on 4 vCPUs (AMD EPYC).", "r²SCAN single point with band energies, 4 runs (15 atoms, 4×4×4 k-mesh): from 10 s (bands at 320 k-points) to 19 s (bands at 250 k-points) on 16 vCPUs, summing to 56 s.", "BoltzTraP2, band interpolation and Boltzmann transport (15 atoms, 7 bands, 481 irreducible k-points): 6 s on 4 vCPUs (Intel Xeon).", "Together these used 16 vCPU-minutes."]}}